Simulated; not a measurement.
{"formula": "Fe2CoPdPt4", "space_group": "P4mm", "property": "magnetic moments under pressure", "method": {"name": "r²SCAN, from cells of slightly less and more volume with the shape and atoms relaxed, at 0 K", "program": "dft", "known_error": "In our tests of r²SCAN on three strongly magnetic metals, the net moment's fall with pressure was within 12% of the measured one in two of them, but three times too small in YFe₂, and in 29 crystals whose d ln m/d ln V was 1 or more, another meta-GGA found no magnetic order in half, and typically differed by a factor of two in the rest."}, "notes": ["The values leave out spin–orbit coupling.", "The remaining notes are on the crystal's structure and ground state.", "r²SCAN puts the magnetic metals Cr, Fe and Co too low in energy beside many of their compounds, so one that has been made can seem unstable, most of all where that element is among its competing phases.", "r²SCAN can give a metal moments that are too large, or that the real one lacks, and can choose the wrong order."], "caution": "The crystal's structure or ground state is in some doubt; see the notes after the results.", "structure": {"cell": {"a": 2.724, "c": 15.159}, "sites": [["Fe", "1a", 0, 0, 0], ["Fe", "1a", 0, 0, 0.2468], ["Co", "1a", 0, 0, 0.4913], ["Pd", "1a", 0, 0, 0.7438], ["Pt", "1b", 0.5, 0.5, 0.1238], ["Pt", "1b", 0.5, 0.5, 0.3699], ["Pt", "1b", 0.5, 0.5, 0.6078], ["Pt", "1b", 0.5, 0.5, 0.8806]], "relaxed_in": "r²SCAN", "starting_structure": "a calculated one, made by putting other elements into a structure from the Materials Project or the Crystallography Open Database and relaxing it with the learned potential PET-OMat"}, "values": {"log_moment_slope_with_log_volume": 0.35, "hydrostatic_bulk_modulus_GPa": 220}, "ground_state": {"method": "r²SCAN", "program": "dft", "energy_above_hull_meV_per_atom": 37, "magnetic_order": "ferromagnetic", "kind_of_order_is_decided_in_this_method": false}, "notes_on_the_results": {"notes": ["With 2% less and more volume (steps of 0.02 in ln V), and the shape and atoms relaxed, in the same magnetic order, the pressure changes by +4.64 and −4.18 GPa, which is a bulk modulus of 220 GPa. Each 1% of volume changes a by 0.32% and c by 0.37%.", "The integral of the spin density's size, which is 1.39 μB per atom, changes by −0.72% when squeezed and by +0.68% when stretched, so d ln m/d ln V is 0.35. The net moment changes by −0.067 and +0.065 μB per formula unit.", "The remaining notes are on the crystal's structure and ground state.", "The magnetic order is undecided, since the lowest states are too close to rank with confidence."]}, "run_times": {"this_property": ["r²SCAN relaxation in a fixed cell, 5 runs (8 atoms, 784 k-points, spin-polarised): from 24 s (1 step) to 37 s (3 steps) on 16 vCPUs (AMD EPYC), summing to 2.6 min."]}}